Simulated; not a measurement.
{"formula": "Hf3Co2Si3", "space_group": "Cmcm", "property": "relaxed structure and formation energy", "method": {"name": "r²SCAN", "program": "dft", "known_error": "On magnetic metals in our tests, it missed measured formation enthalpies by 0.08 eV per atom and volumes by 2% on average. Its competing phases and elements may have used one too. Put on one zero, their energies agreed within 0.13 meV per atom in nine of ten, but about one magnetic run in fifty ended in another state."}, "notes": ["A learned potential took the relaxation's first steps, and DFT finished it. No distortion of lower symmetry was looked for, except any that an order of spins or orbitals brings, so the crystal may be unstable against one.", "The values with spin–orbit coupling rest on a further run, with no atom moved and the spins started along c. All the others leave it out.", "The hull is built from a list of measured and predicted phases of these elements, in the same method. Most of those were relaxed by a learned potential and then loosely by DFT, which in a few left the potential's cell as it was.", "In our tests the cohesive energies of 22 transition metals missed by 0.4 eV per atom on average, and a compound carries its elements' errors in proportion.", "The states at the Fermi level are averaged over about 0.1 eV.", "A label such as Hf1 counts that element's sites, in the structure's order.", "The formation energy is relative to hcp Hf, ferromagnetic fcc Co (lower in r²SCAN than its usual form) and diamond Si.", "Our list of phases has no other structure of this formula, so none was compared.", "r²SCAN puts the magnetic metals Cr, Fe and Co too low in energy beside many of their compounds, so one that has been made can seem unstable, most of all where that element is among its competing phases. In our tests, the formation energies of CoSb, Co₂P, Zr₂Co, HfCo₂, FeGe, FeSi and Cr₃Si lay about 0.1 to 0.2 eV per atom above measured ones, but those of Pt's alloys with Cr or Fe (CrPt₃, FePt, FePt₃ and Fe₃Pt) lay about as far below.", "r²SCAN can give a metal moments that are too large, or that the real one lacks, and can choose the wrong order."], "caution": "Some of these results are doubtful; see the notes after them.", "structure": {"cell": {"a": 3.817, "b": 9.865, "c": 12.755}, "sites": [["Hf", "4c", 0, 0.1334, 0.25], ["Hf", "8f", 0, 0.4238, 0.1164], ["Co", "8f", 0, 0.2796, 0.5805], ["Si", "4c", 0, 0.8334, 0.25], ["Si", "8f", 0, 0.1108, 0.0424]], "relaxed_in": "r²SCAN", "before_relaxation": {"source": "a calculated one from the Materials Project", "space_group": "Cmcm", "cell": {"a": 3.835, "b": 9.908, "c": 12.752}, "sites": [["Hf", "4c", 0, 0.1351, 0.25], ["Hf", "8f", 0, 0.4249, 0.1174], ["Co", "8f", 0, 0.2821, 0.5826], ["Si", "4c", 0, 0.8352, 0.25], ["Si", "8f", 0, 0.1111, 0.0409]]}}, "values": {"formation_energy_eV_per_atom": -0.816, "energy_above_hull_meV_per_atom": 11, "cohesive_energy_eV_per_atom": 6.13, "band_gap_eV": 0.0, "states_at_fermi_level_per_eV_per_atom": 0.5, "unenhanced_sommerfeld_coefficient_mJ_per_K2_per_mol_of_atoms": 1.19, "density_g_per_cm3": 10.2, "volume_Å3_per_atom": 15.01, "magnetic_order": "ferromagnetic", "kind_of_order_is_decided_in_this_method": false, "net_moment_μB_per_formula_unit": 1.31, "formation_energy_with_spin_orbit_eV_per_atom": -0.818, "band_gap_with_spin_orbit_eV": 0.0, "states_at_fermi_level_with_spin_orbit_per_eV_per_atom": 0.51, "dimensions_of_bonding": 3, "is_polar": false, "nearest_neighbours_Å": {"Co–Si": 2.25, "Hf–Si": 2.66}, "neighbours": {"Hf1": "5 Si (2 at 2.66, 2 at 2.75 and 1 at 2.96 Å), 4 Co at 3.01 Å and 6 Hf (4 at 3.29 and 2 at 3.33 Å)", "Hf2": "6 Si (2 at 2.71, 2 at 2.80 and 2 at 2.82 Å), 4 Co (2 at 2.81, 1 at 2.89 and 1 at 2.96 Å) and 5 Hf (2 at 3.29, 2 at 3.33 and 1 at 3.41 Å) [1 more Si at 3.23 Å]", "Co": "4 Si (2 at 2.25, 1 at 2.29 and 1 at 2.43 Å), 6 Hf at 2.81 to 3.01 Å and 2 Co at 2.86 Å", "Si1": "2 Co at 2.43 Å (125° apart) and 7 Hf (4 at 2.71, 2 at 2.75 and 1 at 2.96 Å)", "Si2": "3 Co (2 at 2.25 and 1 at 2.29 Å), 1 Si at 2.44 Å and 5 Hf (1 at 2.66, 2 at 2.80 and 2 at 2.82 Å)"}, "lowest_mixture_of_other_formulas": [{"formula": "Hf2CoSi2", "space_group": "C2/m", "share_of_atoms": 0.625, "formation_energy_eV_per_atom": -0.841, "structure_is_by_analogy": true}, {"formula": "HfCoSi", "space_group": "Pnma", "share_of_atoms": 0.375, "formation_energy_eV_per_atom": -0.804, "structure_is_from": "the Materials Project"}], "energy_above_that_mixture_meV_per_atom": 11}, "notes_on_the_results": {"notes": ["The relaxed crystal is itself among the listed phases, one from the Materials Project, and the Materials Project or the COD lists a sample in its space group.", "The magnetic order is undecided, since the lowest states are too close to rank with confidence."]}, "run_times": {"relaxation_and_ground_state": ["r²SCAN single point, 2 runs (16 atoms): 24 s (40 k-points, spin-polarised) and 24 s (192 k-points, light settings) on 4 vCPUs.", "r²SCAN single point, 9 runs (spin-polarised): from 18 s (16 atoms, 192 k-points, light settings) to 1.8 min (32 atoms, 240 k-points) on 16 vCPUs (AMD EPYC), summing to 6.2 min.", "r²SCAN relaxation, 2 runs (spin-polarised, 5 steps): 28 s (16 atoms, 160 k-points) and 1.8 min (32 atoms, 240 k-points) on 16 vCPUs (AMD EPYC).", "r²SCAN single point, 7 runs (spin-polarised, light settings): from 72 s (32 atoms, 96 k-points) to 4.5 min (16 atoms, 192 k-points) on 16 vCPUs (AMD EPYC), summing to 15 min.", "r²SCAN single point with band energies (16 atoms, 480 k-points, bands at 198 k-points, spin-polarised): 43 s on 16 vCPUs (AMD EPYC).", "r²SCAN single point with density of states (16 atoms, 96 k-points, 768-point k-mesh for the density of states, spin-polarised): 17 s on 16 vCPUs (AMD EPYC).", "r²SCAN+SOC single point with density of states (16 atoms, 96 k-points, 768-point k-mesh for the density of states): 5.8 min on 16 vCPUs (AMD EPYC).", "Together these used 8.1 vCPU-hours."]}}